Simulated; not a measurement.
{"formula": "Cs2Cd3Br8", "space_group": "C2/m", "property": "spin–orbit splittings at the band edges", "method": {"name": "r²SCAN with spin–orbit coupling", "program": "dft", "known_error": "In our tests on 11 semiconductors with no atom heavier than tellurium, r²SCAN's split-off energies were typically 5% under the measured ones (in Carrier and Wei, arXiv:cond-mat/0403409), while its gaps are usually too narrow, and its spin splittings have had only one test against measurement (Sakano et al., arXiv:1205.3005)."}, "notes": ["The bands, and so the gap, were made self-consistent with spin–orbit coupling, with no atom moved.", "The crystal has an inversion, which with time reversal keeps every level twofold, so no band's spins are split.", "Coordinates of k are in the reciprocal axes of the conventional cell.", "The remaining notes are on the crystal's structure and ground state.", "The gap of a halide in r²SCAN+rVV10 is typically 25 to 35% too narrow, by our tests."], "structure": {"cell": {"a": 17.21, "b": 8.149, "c": 7.131, "beta": 106.63}, "sites": [["Cs", "4i", 0.2593, 0, 0.8289], ["Cd", "2a", 0, 0, 0], ["Cd", "4h", 0, 0.2591, 0.5], ["Br", "4i", 0.0945, 0, 0.3965], ["Br", "4i", 0.3956, 0, 0.5478], ["Br", "8j", 0.09, 0.2382, 0.8874]], "relaxed_in": "r²SCAN+rVV10", "starting_structure": "a calculated one from the Alexandria database"}, "values": {"r²SCAN_gap_without_the_coupling_eV": 3.55, "r²SCAN_gap_with_the_coupling_eV": 3.51, "valence_top_at": "zone-boundary point k = (1, 0, 0)", "conduction_bottom_at": "Γ", "valence_spin_splitting_meV": 0, "valence_spin_splitting_coefficient_α_eV_Å": 0, "conduction_spin_splitting_meV": 0, "conduction_spin_splitting_coefficient_α_eV_Å": 0}, "ground_state": {"method": "r²SCAN+rVV10", "program": "dft", "energy_above_hull_meV_per_atom": 57, "magnetic_order": "none"}, "notes_on_the_results": {"notes": ["Without the coupling, neither edge is a threefold level that lies clear of the other bands, so no split-off energy is given."]}, "run_times": {"this_property": ["r²SCAN single point, 2 runs (13 atoms): 19 s (24 k-points) and 40 s (84 k-points) on 4 vCPUs (Intel Xeon).", "r²SCAN single point with band energies, 2 runs (13 atoms, 24 k-points): 14 s (bands at 31 k-points) and 19 s (bands at 65 k-points) on 16 vCPUs (Intel Xeon).", "r²SCAN single point with band energies (13 atoms, 24 k-points, bands at 15 k-points): 30 s on 4 vCPUs (Intel Xeon).", "r²SCAN+SOC single point with band energies (13 atoms, 24 k-points, with a search for the band edges over many further k-points): 35 s on 16 vCPUs (Intel Xeon).", "Together these used 24 vCPU-minutes."]}}